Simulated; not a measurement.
{"formula": "Bi5CuS8", "space_group": "C2", "property": "orbital make-up of the electronic states", "method": {"name": "r²SCAN, with Löwdin's projections of the states", "program": "our DFT code", "known_error": "In our tests on 61 crystals, our DFT code and VASP agreed within 0.05 eV on a centre and 1 point on a share nine times in ten, but another choice of orbitals often changes a share by 10 to 60% of itself, and typically moves a centre by 0.1 eV, or by 0.3 for an early metal's d and 0.7 for a metal's p."}, "notes": ["Our DFT code projects the states on free atoms' orbitals, made orthogonal by Löwdin's method, and our own script averages over energy, so counts and shares are approximate.", "A shell's centre is the mean energy of the middle 80% of its filled states, over all its element's atoms, and its marks are the means around their 10% and 90% points. Its count includes its share of the bonds, so a formally empty shell has one too.", "Energies are from the valence-band top, and states are counted down to −12 eV, or −17 for Bi 6s, Bi 6p and S 3p. A shell may have gaps between its marks, so its centre is a mean and needn't be a level. Weight in a distant band can pull a mark far out, and the centre too.", "The shares of the highest filled and the lowest empty state are means over any states that are degenerate with them. Those within 0.3 eV can differ, since a flatter band nearby can outweigh that state.", "The rest of the states lies in shells that aren't named, such as most elements' outer s, or in no orbital, as between the atoms. Most metals' empty p shells aren't projected on, so their neighbours' counts and shares take in part of that weight.", "These states are calculated without spin–orbit coupling, which would split Bi 6p, and could mix or swap the make-up of the band edges.", "The remaining notes are on the crystal's structure and ground state.", "r²SCAN puts Cu's and Ag's filled d levels too high, so such a compound's gap is typically 0.6 to 1.1 eV too narrow, and can close.", "With spin–orbit coupling a gap in r²SCAN is usually too narrow, so it needn't be nearer the real one than the gap without."], "structure": {"cell": {"a": 13.155, "b": 4.054, "c": 14.283, "beta": 114.47}, "sites": [["Bi", "2a", 0, 0, 0], ["Bi", "4c", 0.1561, 0.5033, 0.8447], ["Bi", "4c", 0.2154, 0.5461, 0.3655], ["Cu", "2b", 0, 0.7221, 0.5], ["S", "4c", 0.0061, 0.9959, 0.8052], ["S", "4c", 0.1259, 1.0018, 0.4523], ["S", "4c", 0.1424, 0.5185, 0.6531], ["S", "4c", 0.1631, 0.4933, 0.0681]], "relaxed_in": "r²SCAN", "starting_structure": "a calculated one from the Materials Project"}, "values": {"filled_shells": {"Bi 6s": {"electrons_per_atom": 1.9, "centre_eV": -10.85, "lower_mark_eV": -14.4, "upper_mark_eV": -4.3}, "Bi 6p": {"electrons_per_atom": 2.2, "centre_eV": null, "lower_mark_eV": null, "upper_mark_eV": -2.1}, "Cu 3d": {"electrons_per_atom": 9.7, "centre_eV": -1.54, "lower_mark_eV": -3.4, "upper_mark_eV": -0.6}, "S 3p": {"electrons_per_atom": 4.7, "centre_eV": -3.18, "lower_mark_eV": -5.8, "upper_mark_eV": -1.3}}, "shares_within_0.3_eV_of_the_valence_band_top_percent": {"Cu 3d": 46, "S 3p": 41, "Bi 6p": 6, "Bi 6s": 2, "the rest": 4}, "shares_within_0.3_eV_of_the_conduction_band_bottom_percent": {"Bi 6p": 69, "S 3p": 10, "Bi 6s": 1, "the rest": 20}, "shares_of_the_highest_filled_state_percent": {"S 3p": 48, "Cu 3d": 45, "Bi 6s": 2, "Bi 6p": 2, "the rest": 3}, "shares_of_the_lowest_empty_state_percent": {"Bi 6p": 73, "S 3p": 3, "Bi 6s": 1, "the rest": 23}}, "ground_state": {"method": "r²SCAN", "program": "our DFT code", "energy_above_hull_meV_per_atom": 11, "magnetic_order": "none"}, "notes_on_the_results": {"notes": ["Part of Bi 6p lies far down, among the s bands, which pull its lower mark down to −12.6 eV, and can pull its centre too, which comes out at −4.91 eV, so neither is given as a value."]}, "run_times": {"this_property": ["Our DFT code, r²SCAN single point with density of states (14 atoms, 8×8×8 k-mesh, 15×15×15 k-mesh for the density of states): 5.0 min on 16 vCPUs (AMD EPYC)."]}}